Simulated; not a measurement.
{"formula": "NdRh2Si2", "space_group": "I4/mmm", "property": "orbital make-up of the electronic states", "method": {"name": "r²SCAN, with Löwdin's projections of the states", "program": "our DFT code", "known_error": "In our tests on 61 crystals, our DFT code and VASP agreed within 0.05 eV on a centre and 1 point on a share nine times in ten, but another choice of orbitals often changes a share by 10 to 60% of itself, and typically moves a centre by 0.1 eV, or by 0.3 for an early metal's d and 0.7 for a metal's p."}, "notes": ["Our DFT code projects the states on free atoms' orbitals, made orthogonal by Löwdin's method, and our own script averages over energy, so counts and shares are approximate.", "A shell's centre is the mean energy of the middle 80% of its filled states, over all its element's atoms, and its marks are the means around their 10% and 90% points. Its count includes its share of the bonds, so a formally empty shell has one too.", "Energies are from the Fermi level, and states are counted down to −12 eV, or −17 for Nd 5d and Si 3p. A shell may have gaps between its marks, so its centre is a mean and needn't be a level. Weight in a distant band can pull a mark far out, and the centre too.", "Densities of states are of both spins, and are converged to about 5%, except beside narrow peaks and in dips. Those at the Fermi level are averaged over about 0.1 eV, so beside a steep edge they take in its tail.", "The rest of the states lies in shells that aren't named, such as most elements' outer s, or in no orbital, as between the atoms. Most metals' empty p shells aren't projected on, so their neighbours' counts and shares take in part of that weight.", "The d shell of Nd is wide enough to take in part of the neighbours' states, so its weight in the filled states and at the Fermi level can be too high.", "The remaining notes are on the crystal's structure and ground state.", "Nd is calculated as trivalent, with its 4f electrons held in the core, so their moment and levels are left out. Its PAW file is pslibrary's, regenerated with an added f projector that was set by agreement with VASP."], "values": {"filled_shells": {"Nd 5d": {"electrons_per_atom": 2.2, "centre_eV": -2.85, "lower_mark_eV": -7.7, "upper_mark_eV": -0.3}, "Rh 4d": {"electrons_per_atom": 8.3, "centre_eV": -3.39, "lower_mark_eV": -5.5, "upper_mark_eV": -1.7}, "Si 3p": {"electrons_per_atom": 2.7, "centre_eV": -3.81, "lower_mark_eV": -6.2, "upper_mark_eV": -1.0}}, "states_at_the_fermi_level_per_eV_per_atom": 0.49, "mean_states_per_eV_per_atom_in_ranges_from_the_fermi_level": {"−1.5 to 0 eV": 0.44, "−0.3 to 0 eV": 0.41, "0 to 0.3 eV": 0.43, "0 to 1.5 eV": 0.5}, "shares_at_the_fermi_level_percent": {"Rh 4d": 37, "Nd 5d": 32, "Si 3p": 22, "the rest": 9}, "states_at_the_fermi_level_per_eV_per_atom_of_its_element": {"Nd 5d": 0.79, "Rh 4d": 0.45, "Si 3p": 0.28}}, "structure": {"cell": {"a": 4.089, "c": 10.144}, "sites": [["Nd", "2a", 0, 0, 0], ["Rh", "4d", 0, 0.5, 0.25], ["Si", "4e", 0, 0, 0.3741]], "relaxed_in": "r²SCAN", "starting_structure": "a measured one from the Crystallography Open Database"}, "ground_state": {"method": "r²SCAN", "program": "our DFT code", "energy_above_hull_meV_per_atom": 0, "magnetic_order_without_4f_moments": "none"}, "notes_on_the_results": {"notes": ["Within 1.5 eV of the Fermi level the density of states, per eV and atom and averaged over about 0.1 eV, is highest (0.81) at +0.70 eV. It stays above half of that from −0.13 to +1.18 eV. Within 1.5 eV of the Fermi level it is lowest (0.33) at the upper end of that range."]}, "run_times": {"this_property": ["Our DFT code, r²SCAN single point with density of states (5 atoms, 9×9×9 k-mesh, 17×17×17 k-mesh for the density of states): 20 s on 4 vCPUs (AMD EPYC)."]}}